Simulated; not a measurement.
{"formula": "La5Mo4O16", "space_group": "P1", "property": "Bader charges", "method": {"name": "r²SCAN+U (U = 2.7 eV on Mo), with Bader's analysis of the density", "program": "our DFT code", "known_error": "In our tests on over 100 crystals, our DFT code's and VASP's mean charges of an element differed by 0.01 e in the median, and by about 0.3 e at most, in perchlorates, where our DFT code's match a calculation with all the electrons."}, "notes": ["Sites are numbered by element in the order of the structure's list, and are given only where an element's atoms differ by 0.05 e or more.", "A Bader charge is not an oxidation state: in a salt it's usually smaller, and in an alloy it also counts how the atoms share the space.", "Our own script averages the atoms' charges, and gives any maximum of the density on a bond between two like atoms of a non-metal or metalloid to those atoms.", "The remaining notes are on the crystal's structure and ground state.", "The gap in r²SCAN+U may be too narrow, but a U on Mo or W can also open a gap in a crystal that is really a metal.", "r²SCAN+U can choose the wrong magnetic order, or give one to a crystal that really has none.", "With a U, an order of the d orbitals can distort a crystal far more than it really does.", "A U works against bonds between atoms of Mo or W, and favours moments in their place: in our tests with r²SCAN, it removed the pairs of MoO₂'s measured structure, and took the real La₂Mo₂O₇ from 9 to 67 meV per atom above the hull. This crystal has such bonds, so its energy above the hull is probably too high."], "structure": {"cell": {"a": 5.651, "b": 5.66, "c": 10.48, "alpha": 93.53, "beta": 93.95, "gamma": 90.07}, "sites": [["La", "1a", 0, 0, 0], ["La", "1a", 0.0288, 0.5081, 0.724], ["La", "1a", 0.4713, 0.9701, 0.3087], ["La", "1a", 0.5137, 0.0232, 0.7135], ["La", "1a", 0.9593, 0.4819, 0.2972], ["Mo", "1a", 0.4331, 0.4351, 0.1132], ["Mo", "1a", 0.4952, 0.4946, 0.5087], ["Mo", "1a", 0.5557, 0.5557, 0.9021], ["Mo", "1a", 0.9942, 0.9929, 0.5083], ["O", "1a", 0.0701, 0.0762, 0.6816], ["O", "1a", 0.1837, 0.2827, 0.4627], ["O", "1a", 0.2096, 0.2101, 0.1811], ["O", "1a", 0.2219, 0.6846, 0.1478], ["O", "1a", 0.2907, 0.7744, 0.8675], ["O", "1a", 0.2978, 0.8085, 0.5057], ["O", "1a", 0.3038, 0.3085, 0.9426], ["O", "1a", 0.4511, 0.4511, 0.7038], ["O", "1a", 0.5411, 0.5436, 0.3144], ["O", "1a", 0.6822, 0.223, 0.1494], ["O", "1a", 0.6841, 0.6795, 0.07], ["O", "1a", 0.6902, 0.1784, 0.5094], ["O", "1a", 0.7736, 0.2905, 0.8684], ["O", "1a", 0.779, 0.7825, 0.8324], ["O", "1a", 0.8106, 0.7021, 0.5502], ["O", "1a", 0.9199, 0.9158, 0.3329]], "relaxed_in": "r²SCAN+U (U = 2.7 eV on Mo)", "starting_structure": "a calculated one from the Materials Project"}, "values": {"mean_charges_e": {"La": 2.2, "Mo": 2.32, "O": -1.27}, "charges_of_unlike_sites_e": {"La1": 2.26, "La2": 2.17, "La3": 2.19, "La4": 2.18, "La5": 2.18, "Mo1": 2.42, "Mo2": 1.96, "Mo3": 2.28, "Mo4": 2.61, "O1": -1.21, "O2": -1.31, "O3": -1.28, "O4": -1.22, "O5": -1.27, "O6": -1.31, "O7": -1.2, "O8": -1.33, "O9": -1.33, "O10": -1.21, "O11": -1.18, "O12": -1.32, "O13": -1.27, "O14": -1.29, "O15": -1.3, "O16": -1.22}, "mean_basin_volumes_Å3": {"La": 18.0, "Mo": 10.1, "O": 12.7}}, "ground_state": {"method": "r²SCAN+U", "program": "our DFT code", "energy_above_hull_meV_per_atom": 19, "magnetic_order": "ferrimagnetic"}, "notes_on_the_results": {"notes": ["The remaining notes are on the crystal's structure and ground state.", "The crystal's relaxation began in space group P-1 with 25 atoms in the primitive cell, and didn't keep that symmetry."]}, "run_times": {"this_property": ["Our DFT code, r²SCAN+U single point with Bader charges (50 atoms, 60 k-points, spin-polarised): 5.7 min on 16 vCPUs (AMD EPYC)."]}}